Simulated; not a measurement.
{"formula": "YPS4", "space_group": "I4_1/acd", "property": "relaxed structure and formation energy", "method": {"name": "r²SCAN", "program": "dft", "known_error": "On compounds other than oxides and halides in our tests, it missed measured formation enthalpies by 0.06 eV per atom and volumes by 1.6% on average. Its competing phases and elements may have used any of our builds. Put on one zero, their energies agreed within 0.13 meV per atom in nine of ten, but about one magnetic run in fifty ended in another state."}, "notes": ["A learned potential took the relaxation's first steps, and DFT finished it. No distortion of lower symmetry was looked for, except any that an order of spins or orbitals brings, so the crystal may be unstable against one.", "The hull is built from a list of measured and predicted phases of these elements, in the same method. Most of those were relaxed by a learned potential and then loosely by DFT, which in a few left the potential's cell as it was.", "In our tests the cohesive energies of 22 transition metals missed by 0.4 eV per atom on average, and a compound carries its elements' errors in proportion.", "A label such as Y1 counts that element's sites, in the structure's order.", "The formation energy is relative to hcp Y (ferromagnetic in r²SCAN, unlike the real metal; the moments lower that metal by about 40 meV per Y atom), black P (measured enthalpies usually start from red P or else from white P, which lies higher) and orthorhombic S₈.", "The gap in r²SCAN is typically 20 to 30% too narrow, by our tests."], "structure": {"origin_choice": 2, "cell": {"a": 10.74, "c": 19.095}, "sites": [["Y", "8a", 0, 0.25, 0.375], ["Y", "8b", 0, 0.25, 0.125], ["P", "16e", 0.0377, 0, 0.25], ["S", "32g", 0.0661, 0.0043, 0.8391], ["S", "32g", 0.0882, 0.1133, 0.0034]], "relaxed_in": "r²SCAN", "before_relaxation": {"source": "a measured one from the Crystallography Open Database", "space_group": "I4_1/acd", "origin_choice": 2, "cell": {"a": 10.657, "c": 18.992}, "sites": [["Y", "8a", 0, 0.25, 0.375], ["Y", "8b", 0, 0.25, 0.125], ["P", "16e", 0.0376, 0, 0.25], ["S", "32g", 0.0681, 0.0047, 0.839], ["S", "32g", 0.0879, 0.1118, 0.0037]]}}, "values": {"formation_energy_eV_per_atom": -1.222, "energy_above_hull_meV_per_atom": 0, "cohesive_energy_eV_per_atom": 4.44, "band_gap_eV": 2.56, "gap_is_direct": false, "least_direct_gap_eV": 2.58, "density_g_per_cm3": 2.99, "volume_Å3_per_atom": 22.94, "magnetic_order": "none", "dimensions_of_bonding": 3, "is_polar": false, "nearest_neighbours_Å": {"P–S": 2.03, "Y–S": 2.82}, "neighbours": {"Y1": "8 S (4 at 2.82 and 4 at 3.01 Å)", "Y2": "8 S (4 at 2.90 and 4 at 2.91 Å)", "P": "4 S (2 at 2.03 and 2 at 2.04 Å)", "S1": "1 P at 2.03 Å and 2 Y at 2.82 and 2.90 Å", "S2": "1 P at 2.04 Å and 2 Y at 2.91 and 3.01 Å"}, "lowest_mixture_of_other_formulas": [{"formula": "P4S10", "space_group": "P-1", "share_of_atoms": 0.583, "formation_energy_eV_per_atom": -0.221, "structure_is_from": "the Materials Project"}, {"formula": "Y2S3", "space_group": "Ia-3", "share_of_atoms": 0.417, "formation_energy_eV_per_atom": -2.408, "structure_is_by_analogy": true}], "energy_above_that_mixture_meV_per_atom": -90}, "measured": ["Measured at an unlisted temperature: a = 10.657 Å and c = 18.992 Å (Komm and Schleid, Zeitschrift für anorganische und allgemeine Chemie 630, 1544, 2004; COD 1536859). The relaxed volume is 2.1% larger. In the measured cell, the relaxed fractional coordinates put every atom within 0.03 Å of its measured place.", "Measured: volume 22.47 Å³/atom (diffraction)."], "notes_on_the_results": {"notes": ["Through its 8 S, each Y shares edges with 2 Y and 4 P, and corners with 4 Y. Through its 4 S, P shares edges with 4 Y.", "The Y₂S₃ in the mixture lies 9 meV per atom below a measured form, which is in space group P2_1/m (COD 4030479).", "Only estimates put some other structures of this formula higher, so one may still be lower. They rest on stored DFT results in the DFT code's r²SCAN+rVV10, shifted by a fit to the scale of the DFT code's r²SCAN. Only the shift depends on structures that a learned potential relaxed. The nearest are in space groups P2_1/c and P-1, and are estimated to lie about 5 and 5 meV per atom higher.", "The relaxed crystal is itself among the listed phases, one from the Materials Project, and the Materials Project or the COD lists a sample in its space group.", "No moments survive from a start with parallel spins.", "The band gap is indirect, from the zone-boundary point k = (0, 0, 1) to a point near k = (0.23, 0, 1). At their nearest, the two edges' k-points lie 0.13 Å⁻¹ apart. The least direct gap lies at a point near k = (0.16, 0, 1). Here k is in the reciprocal axes of the conventional cell."]}, "run_times": {"relaxation_and_ground_state": ["The learned potential PET-MAD, first guess at the structure, which DFT may not use (48 atoms): 14 s on 4 vCPUs (AMD EPYC).", "r²SCAN single point, 2 runs (48 atoms): 15 s (16 k-points, spin-polarised) and 15 s (36 k-points) on 16 vCPUs (AMD EPYC).", "r²SCAN relaxation (48 atoms, 16 k-points, 5 steps): 18 s on 16 vCPUs (AMD EPYC).", "r²SCAN single point with band energies, 2 runs (48 atoms, 16 k-points): 19 s (bands at 19 k-points) and 28 s (bands at 32 k-points) on 16 vCPUs (AMD EPYC).", "Together these used 26 vCPU-minutes."]}}